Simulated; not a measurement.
{"formula": "CaMo(BO3)2", "space_group": "C2/c", "property": "magnetic ground state among collinear orders", "method": {"name": "r²SCAN+U (U = 2.7 eV on Mo)", "program": "dft", "known_error": "On oxides and halides with a U in our tests, it told rightly whether a magnet has a net moment or is an antiferromagnet in 158 of 184, missed measured ordered moments by 0.3 μB on average, and gave an order to 10 of 11 that really have none. Its competing phases and elements may have used one too. Put on one zero, their energies agreed within 0.13 meV per atom in nine of ten, but about one magnetic run in fifty ended in another state."}, "notes": ["The moments are spins alone, and a site's is that within a sphere whose radius is about 0.4 of its atom's shortest bond. That holds only a third to three quarters of a 4d or 5d ion's spin.", "The gap in r²SCAN+U may be too narrow, but a U on Mo or W can also open a gap in a crystal that is really a metal."], "caution": "Some of these results are doubtful; see the notes after them.", "values": {"magnetic_order": "antiferromagnetic", "kind_of_order_is_decided_in_this_method": true, "net_moment_μB_per_formula_unit": 0.0, "site_moments_μB": {"Mo": [1.15, -1.15]}, "list_of_orders": [{"order": "spins opposed in none of the Mo–Mo pairs at 4.57 Å, all at 4.59 Å and all at 6.21 Å", "energy_meV_per_magnetic_atom": -1.7}, {"order": "the ground state's order (spins opposed in all of the Mo–Mo pairs at 4.57 Å, all at 4.59 Å and none at 6.21 Å)", "energy_meV_per_magnetic_atom": -1.7}, {"order": "spins opposed in half of the Mo–Mo pairs at 4.57 Å, all at 4.59 Å and half at 6.21 Å", "energy_meV_per_magnetic_atom": -1.7}, {"order": "spins opposed in none of the Mo–Mo pairs at 4.57 Å, half at 4.59 Å and half at 6.21 Å", "energy_meV_per_magnetic_atom": -0.9}, {"order": "parallel spins", "energy_meV_per_magnetic_atom": 0}]}, "structure": {"cell": {"a": 8.364, "b": 9.18, "c": 6.008, "beta": 105.94}, "sites": [["Ca", "4e", 0, 0.1088, 0.25], ["Mo", "4e", 0, 0.6891, 0.25], ["B", "8f", 0.2141, 0.4091, 0.2181], ["O", "8f", 0.1083, 0.3055, 0.0924], ["O", "8f", 0.1276, 0.1308, 0.658], ["O", "8f", 0.1796, 0.4458, 0.7137]], "relaxed_in": "r²SCAN+U (U = 2.7 eV on Mo)", "starting_structure": "a calculated one from the Alexandria database"}, "ground_state": {"method": "r²SCAN+U", "program": "dft", "energy_above_hull_meV_per_atom": 67}, "notes_on_the_results": {"notes": ["By their coarse meshes of k-points, the list's energies can be several meV off.", "Spins are opposed in all of the Mo–Mo pairs at 4.57 Å and in all at 4.59 Å. The spins form alternating (001) layers, 2.9 Å apart.", "This is the lowest state found from 11 collinear starts. The list's distances and energies, per Mo, are from rougher runs with fewer k-points, on the structure relaxed from parallel spins. With the full k-points, and relaxed only where that promised a gain, this state lies 1.7 meV per Mo below parallel spins. Relaxing this order promised next to no gain, so its structure is the one to which the parallel start relaxed. The list leaves out further states, from −0.8 up.", "The electrons with a U may settle in several states, and this is the lowest that a search found in this cell."]}}